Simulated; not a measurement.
{"formula": "Cu2GeS3", "space_group": "Cc", "property": "relaxed structure and ground state", "method": {"name": "r²SCAN0", "program": "dft", "in_general": "The crystal is relaxed with density functional theory in a plane-wave PAW code, using r²SCAN0, a hybrid of r²SCAN with a quarter of exact exchange, with spin. DFT starts from a learned potential's guess (PET-MAD or PET-OMat) where that lies near the starting structure, and from the starting structure too where the guess goes far. A few collinear magnetic orders are tried wherever a moment survives, and the relaxation keeps the starting symmetry unless such an order lowers it. All this is at 0 K, for perfectly ordered crystals, without zero-point energy, spin–orbit coupling, a Hubbard U or long-range dispersion forces. Here r²SCAN relaxes each crystal first and searches its magnetic orders. r²SCAN0 then relaxes it again on a coarser k-mesh, and its energy is corrected to the usual mesh by the change that r²SCAN shows between the two. In HSE06, where we tested it, that leaves an error of about 2 meV per atom in an insulator, and up to 20 in a metal. Where both functionals give a crystal no moments and a gap of over 0.15 eV, and r²SCAN shows that the coarser mesh displaces its structure, that is corrected in the same way."}, "values": {"volume_Å3_per_atom": 18.34, "density_g_per_cm3": 4.46, "formation_energy_eV_per_atom": -0.503, "band_gap_eV": 2.36, "least_direct_gap_eV": 2.36, "magnetic_order": "none"}, "structure": {"cell": {"a": 6.426, "b": 11.275, "c": 6.405, "beta": 108.43}, "sites": [["Cu", "4a", 0, 0.0872, 0], ["Cu", "4a", 0.0054, 0.2519, 0.4985], ["Ge", "4a", 0.0237, 0.4142, 0.02], ["S", "4a", 0.3859, 0.0788, 0.1399], ["S", "4a", 0.3831, 0.2422, 0.6224], ["S", "4a", 0.38, 0.4164, 0.1204]], "relaxed_in": "r²SCAN0", "starting_structure": "a calculated one from the Materials Project", "before_relaxation": {"space_group": "Cc", "cell": {"a": 6.418, "b": 11.203, "c": 6.44, "beta": 109.07}, "sites": [["Cu", "4a", 0, 0.085, 0], ["Cu", "4a", 0.0053, 0.2519, 0.5002], ["Ge", "4a", 0.0206, 0.4126, 0.0192], ["S", "4a", 0.3801, 0.0823, 0.1335], ["S", "4a", 0.3818, 0.2471, 0.6272], ["S", "4a", 0.3846, 0.4156, 0.1247]]}}, "notes_on_the_results": {"notes": ["Relaxed Cu₂GeS₃: space group Cc, 12 atoms in the primitive cell, 18.34 Å³ per atom, 4.46 g/cm³", "Neighbours: Cu1 has 4 S at 2.29 to 2.36 Å [CuS₄ tetrahedron, angles 105 to 114°]. Cu2 has 4 S (2 at 2.29, 1 at 2.31 and 1 at 2.34 Å) [CuS₄ tetrahedron]. Ge has 4 S (2 at 2.17, 1 at 2.29 and 1 at 2.31 Å) [GeS₄ tetrahedron, angles 105 to 115°]. S1 has 2 Ge at 2.29 and 2.31 Å and 2 Cu at 2.34 and 2.36 Å. S2 has 1 Ge at 2.17 Å and 3 Cu (2 at 2.29 and 1 at 2.31 Å). S3 has 1 Ge at 2.17 Å and 3 Cu (1 at 2.29, 1 at 2.30 and 1 at 2.31 Å). The shortest Cu–Ge distance is 3.59 Å, Cu–Cu 3.66 Å and Ge–Ge 3.74 Å.", "Formation energy: −0.503 eV per atom, from fcc Cu (space group Fm-3m), Ge (space group Fd-3m) and orthorhombic S₈ (space group Fddd).", "Magnetism: no moments. No lower state with moments came from a search in r²SCAN, or from a start with high spins in r²SCAN0.", "r²SCAN had relaxed the crystal to 18.28 Å³ per atom.", "Band gap (r²SCAN0): 2.36 eV, direct, at Γ. On this structure r²SCAN's gap is 0.65 eV, and direct."]}, "run_times": {"this_calculation": ["r²SCAN single point, 5 runs (12 atoms): from 10 s (36 k-points, spin-polarised) to 53 s (192 k-points) on 4 vCPUs, summing to 2.9 min.", "r²SCAN relaxation (12 atoms, 100 k-points, 4 steps): 6 s on 16 vCPUs (AMD EPYC).", "r²SCAN0 single point, 3 runs (12 atoms): from 21 s (36 k-points) to 65 s (36 k-points, spin-polarised) on 16 vCPUs, summing to 2.2 min.", "r²SCAN0 single point, 2 runs (12 atoms, 36 k-points): 57 s and 2.3 min (spin-polarised) on 16 vCPUs (AMD EPYC).", "PBEsol+U single point (12 atoms, 18 k-points, spin-polarised): 16 s on 4 vCPUs (AMD EPYC).", "r²SCAN0 relaxation (12 atoms, 36 k-points, 6 steps): 47 s on 16 vCPUs (AMD EPYC).", "r²SCAN single point with band energies (12 atoms, 108 k-points, bands at 193 k-points): 15 s on 16 vCPUs (AMD EPYC).", "r²SCAN single point with band energies (12 atoms, 108 k-points, bands at 20 k-points): 13 s on 4 vCPUs (AMD EPYC).", "r²SCAN0 single point with band energies (12 atoms, 80 k-points, bands at 3 k-points): 55 s on 16 vCPUs (AMD EPYC).", "Together these used 2.2 vCPU-hours."]}}